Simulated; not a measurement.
{"formula": "Mg2B2O5", "space_group": "P-1", "property": "point defect", "of": {"defect": "interstitial O"}, "method": {"name": "HSE06 supercell at one k-point, with the atoms held where r²SCAN left them after a search in PBEsol, and corrected for its size", "program": "VASP 6.6.1, with our DFT code for the band gap and the permittivities, and pydefect 0.10.1 for the correction", "known_error": "This sort of defect wasn't checked systematically, but donors' levels deeper than 0.1 eV were 0.3 eV from measured ones on average, and anion vacancies' 0.5 eV; it binds localised holes less deeply than our study in r²SCAN, by up to 2 eV in the widest gaps."}, "notes": ["Charges from +2 to −2 were calculated, in a supercell of 108 atoms whose images lie 10.3 Å apart. There, at one mean-value k-point, away from Γ, VASP relaxed 16 defect structures with PBEsol, and then, with r²SCAN, the best at each charge that the defect held. A relaxation stops, often at its first step in the second functional, once it is predicted to gain under 4 meV more in the first or 8 meV in the second, and that gain is counted. One that runs out of steps may have up to 50 meV left. The size correction (after Kumagai and Oba) uses a static permittivity of 6.2 to 7.3 by axis.", "Each charge's spin was chosen at a k-point that splits degenerate levels, and in PBEsol unless another came close there, so a higher one may be the true one. Only its likeliest places were calculated, so a lower one may have been missed. Only the nearest neighbours are listed, so longer bonds may be left out.", "The remaining notes are on the crystal's structure and ground state.", "The gap in r²SCAN is typically 20 to 30% too narrow, by our tests."], "caution": "Some of these results are doubtful; see the notes after them.", "structure": {"cell": {"a": 3.111, "b": 6.162, "c": 9.202, "alpha": 104.43, "beta": 90.26, "gamma": 92.08}, "sites": [["Mg", "2i", 0.2313, 0.2098, 0.3543], ["Mg", "2i", 0.2657, 0.6271, 0.8973], ["B", "2i", 0.1644, 0.1205, 0.8308], ["B", "2i", 0.1995, 0.6817, 0.3569], ["O", "2i", 0.0632, 0.8618, 0.3001], ["O", "2i", 0.2357, 0.3042, 0.9466], ["O", "2i", 0.2416, 0.4775, 0.2583], ["O", "2i", 0.2708, 0.7249, 0.5053], ["O", "2i", 0.2771, 0.9069, 0.8197]], "relaxed_in": "r²SCAN", "starting_structure": "a measured one from the Crystallography Open Database"}, "values": {"host_band_gap_eV": 7.17, "stable_charges": [1, 0, -2], "transition_levels": [{"charges": "+1/0", "above_valence_band_eV": 0.46, "below_conduction_band_eV": 6.72}, {"charges": "0/-2", "above_valence_band_eV": 2.35, "below_conduction_band_eV": 4.82}]}, "ground_state": {"method": "r²SCAN", "program": "our DFT code", "energy_above_hull_meV_per_atom": 0, "magnetic_order": "none"}, "notes_on_the_results": {"notes": ["VASP then ran HSE06 on four of the defect's structures and on the perfect cell, with the atoms held. Those are the states that were stable in r²SCAN or might become so, and the hybrid hasn't tested any other charge. The valence-band top is the perfect cell's highest level, moved by r²SCAN's step from its k-point to the true top, and the gap of 7.2 eV is HSE06's by our DFT code.", "As the Fermi level rises through the gap, the defect's charge goes from +1 to 0, then −2. (+1/0) lies 0.46 eV above the valence-band top and 6.72 eV below the conduction-band bottom. (0/−2) lies 2.35 eV above the valence-band top and 4.82 eV below the conduction-band bottom. It takes more than one electron at once (negative U), and there the charge −1 lies 0.22 eV higher.", "Counting from the valence-band top, the study from r²SCAN's energies, in the same gap, has (+1/0) at 0.85 eV; (0/−1) unsettled at 1.75 eV; (−1/−2) at 3.10 eV. That study's energy at a charge of −1 isn't plain r²SCAN's, whose self-interaction tends to spread a carrier. The trapped hole's energy is taken from its orbital, as calculated in the same structure without that carrier.", "At a charge of −2, it has 3 B at 1.50 to 1.55 Å, and one O atom has moved 0.9 Å away from it. At a charge of 0, it has 1 B at 1.47 Å, 1 O at 1.51 Å and 1 Mg at 1.95 Å, and one O atom has moved 0.7 Å away from it. At a charge of +1, with one unpaired electron and 87% of the atoms' spin on three O, it has 1 O at 1.43 Å and 1 B at 1.53 Å, and one O atom has moved 0.8 Å away from it.", "At a charge of +1, HSE06 leaves a force of 1.8 eV/Å, net of any in the perfect cell, on an atom, so that state might gain up to some tenths of an eV by relaxing. With self-interaction taken out, the study in r²SCAN traps a hole 3.10 eV from the valence-band top, at a charge of −1. Methods can differ by half an eV or more on such a carrier, even on one structure.", "In the study in r²SCAN, the last hole at a charge of +1 is bound hardly more deeply, if at all, than one that traps itself in the perfect crystal, which gains 1.12 eV with its self-interaction avoided. So it may belong or pass to the host, and that charge may not be stable. HSE06 often makes so wide a gap too narrow, by a few tenths of an eV or, in the widest, by over 2 eV, so levels may lie further from one edge or both than is given, and one just inside the true gap may be missed."]}, "run_times": {"this_property": ["Our DFT code, r²SCAN single point (18 atoms, 60 k-points): 12 s on 4 vCPUs (AMD EPYC).", "Our DFT code, HSE06 single point with band energies (18 atoms, 30 k-points, bands at 1 k-point): 47 s on 16 vCPUs (AMD EPYC).", "Our DFT code, r²SCAN single point with band energies (18 atoms, 120 k-points, bands at 4 k-points): 9 s on 16 vCPUs (AMD EPYC).", "Our DFT code, r²SCAN DFPT Γ-point phonons, permittivity and Born charges with their ground state (18 atoms, 60 k-points, further k-points of its own for the field's response): 32 s on 16 vCPUs (AMD EPYC).", "pydefect, finite-size charge corrections, 27 runs: 2 to 5 s each on 4 vCPUs (AMD EPYC), summing to 79 s.", "Its runs, timed or not, include those on the perfect crystal, and the semilocal search for the defect's structures."]}}